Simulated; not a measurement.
{"formula": "C12HNF10", "space_group": "C2", "property": "electric field gradients and quadrupole couplings", "method": {"name": "r²SCAN+rVV10", "program": "dft", "known_error": "In our tests on 74 crystals, 83 quadrupole couplings of various elements lay typically 10% from the measured ones, and within 25% four times in five, though small ones can be far off."}, "notes": ["The gradients are for atoms at rest. Vzz is the tensor's principal value of largest size. A coupling is the size of eQVzz/h, for the isotope's tabulated quadrupole moment Q (Stone, IAEA, INDC(NDS)-0833, 2021). A site's number counts its element's sites in the structure's order.", "Our tests had no ²H, and no ¹⁴N in a molecule. Where water or a CH₃, NH₃ or NH₄ group turns, a measured coupling is an average, and can be far smaller.", "The remaining notes are on the crystal's structure and ground state.", "In a crystal of molecules, the gap in r²SCAN+rVV10 was typically 35 to 45% narrower than by G₀W₀ in our tests."], "caution": "Some of these results are doubtful; see the notes after them.", "structure": {"cell": {"a": 20.983, "b": 5.926, "c": 4.289, "beta": 103.38}, "sites": [["C", "4c", 0.0566, 0, 0.9597], ["C", "4c", 0.0793, 0.793, 0.0967], ["C", "4c", 0.0957, 0.1087, 0.7832], ["C", "4c", 0.1369, 0.6973, 0.0534], ["C", "4c", 0.1538, 0.0169, 0.7413], ["C", "4c", 0.1743, 0.8082, 0.8739], ["H", "2a", 0, 0.2748, 0], ["N", "2a", 0, 0.1044, 0], ["F", "4c", 0.0458, 0.683, 0.2804], ["F", "4c", 0.076, 0.3087, 0.6497], ["F", "4c", 0.1567, 0.5001, 0.1899], ["F", "4c", 0.1889, 0.1249, 0.5671], ["F", "4c", 0.2289, 0.7152, 0.8261]], "relaxed_in": "r²SCAN+rVV10", "starting_structure": "a measured one from the Crystallography Open Database"}, "values": {"sites": {"C1": {"Vzz_1e21_V_per_m2": -1.64, "asymmetry": 0.87}, "C2": {"Vzz_1e21_V_per_m2": 4.51, "asymmetry": 0.29}, "C3": {"Vzz_1e21_V_per_m2": 4.46, "asymmetry": 0.32}, "C4": {"Vzz_1e21_V_per_m2": 4.11, "asymmetry": 0.44}, "C5": {"Vzz_1e21_V_per_m2": 4.05, "asymmetry": 0.45}, "C6": {"Vzz_1e21_V_per_m2": 4.17, "asymmetry": 0.35}, "H": {"Vzz_1e21_V_per_m2": 3.64, "asymmetry": 0.23, "isotope": "2H", "quadrupole_coupling_size_MHz": 0.251, "highest_NQR_line_MHz": 0.203}, "N": {"Vzz_1e21_V_per_m2": -11.4, "asymmetry": 0.24, "Vzz_axis": "at 90° to the line to its nearest atom, an H", "isotope": "14N", "quadrupole_coupling_size_MHz": 5.65, "highest_NQR_line_MHz": 4.57}, "F1": {"Vzz_1e21_V_per_m2": 28.7, "asymmetry": 0.13}, "F2": {"Vzz_1e21_V_per_m2": 28.5, "asymmetry": 0.11}, "F3": {"Vzz_1e21_V_per_m2": 29.1, "asymmetry": 0.13}, "F4": {"Vzz_1e21_V_per_m2": 29.2, "asymmetry": 0.14}, "F5": {"Vzz_1e21_V_per_m2": 29.3, "asymmetry": 0.12}}}, "ground_state": {"method": "r²SCAN+rVV10", "program": "dft", "energy_above_hull_meV_per_atom": 331, "magnetic_order": "none"}, "notes_on_the_results": {"notes": ["By Löwdin's projections, N's p orbital along the axis of Vzz holds 1.70 electrons, and the two across it 1.21 each on average. These counts move charge from anions to cations, so they compare only between sites with like neighbours, and to about 0.03 electron. In our tests such counts followed large changes of a gradient, but not always those of about 10%.", "Where the asymmetry is near 1, Vzz's sign and axis say little.", "The remaining notes are on the crystal's structure and ground state.", "Its volume ends 6% smaller than in the measured structure from which it began. The calculation leaves out thermal and zero-point expansion."]}, "run_times": {"this_property": ["r²SCAN+rVV10 single point with electric field gradients (24 atoms, 160 k-points): 18 s on 16 vCPUs (Intel Xeon).", "r²SCAN+rVV10 single point (24 atoms, 160 k-points): 23 s on 16 vCPUs (Intel Xeon).", "Together these used 11 vCPU-minutes."]}}